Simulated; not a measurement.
{"formula": "MgGa2Bi", "space_group": "P4/mmm", "property": "orbital make-up of the electronic states", "method": {"name": "r²SCAN, with Löwdin's projections of the states", "program": "our DFT code", "known_error": "In our tests on 61 crystals, our DFT code and VASP agreed within 0.05 eV on a centre and 1 point on a share nine times in ten, but another choice of orbitals often changes a share by 10 to 60% of itself, and typically moves a centre by 0.1 eV, or by 0.3 for an early metal's d and 0.7 for a metal's p."}, "notes": ["Our DFT code projects the states on free atoms' orbitals, made orthogonal by Löwdin's method, and our own script averages over energy, so counts and shares are approximate.", "A shell's centre is the mean energy of the middle 80% of its filled states, over all its element's atoms, and its marks are the means around their 10% and 90% points. Its count includes its share of the bonds, so a formally empty shell has one too.", "Energies are from the Fermi level, and states are counted down to −17 eV. A shell may have gaps between its marks, so its centre is a mean and needn't be a level. Weight in a distant band can pull a mark far out, and the centre too.", "Densities of states are of both spins, and are converged to about 5%, except beside narrow peaks and in dips. Those at the Fermi level are averaged over about 0.1 eV, so beside a steep edge they take in its tail.", "The rest of the states lies in shells that aren't named, such as most elements' outer s, or in no orbital, as between the atoms. Most metals' empty p shells aren't projected on, so their neighbours' counts and shares take in part of that weight.", "These states are calculated without spin–orbit coupling, which would split Bi 6p."], "values": {"filled_shells": {"Ga 4s": {"electrons_per_atom": 1.5, "centre_eV": -5.23, "lower_mark_eV": -8.4, "upper_mark_eV": -1.1}, "Ga 4p": {"electrons_per_atom": 1.9, "centre_eV": -3.72, "lower_mark_eV": null, "upper_mark_eV": -0.8}, "Bi 6s": {"electrons_per_atom": 1.8, "centre_eV": -10.99, "lower_mark_eV": -12.3, "upper_mark_eV": -4.8}, "Bi 6p": {"electrons_per_atom": 3.6, "centre_eV": -3.11, "lower_mark_eV": -6.8, "upper_mark_eV": -0.8}}, "states_at_the_fermi_level_per_eV_per_atom": 0.32, "mean_states_per_eV_per_atom_in_ranges_from_the_fermi_level": {"−1.5 to 0 eV": 0.38, "−0.3 to 0 eV": 0.31, "0 to 0.3 eV": 0.36, "0 to 1.5 eV": 0.41}, "shares_at_the_fermi_level_percent": {"Ga 4p": 43, "Bi 6p": 26, "Ga 4s": 15, "Bi 6s": 3, "the rest": 14}, "states_at_the_fermi_level_per_eV_per_atom_of_its_element": {"Ga 4s": 0.095, "Ga 4p": 0.27, "Bi 6s": 0.038, "Bi 6p": 0.33}}, "structure": {"cell": {"a": 4.279, "c": 4.966}, "sites": [["Mg", "1a", 0, 0, 0], ["Ga", "2e", 0, 0.5, 0.5], ["Bi", "1c", 0.5, 0.5, 0]], "relaxed_in": "r²SCAN", "starting_structure": "a calculated one from the Alexandria database"}, "ground_state": {"method": "r²SCAN", "program": "our DFT code", "energy_above_hull_meV_per_atom": 201, "magnetic_order": "none"}, "notes_on_the_results": {"notes": ["Part of Ga 4p lies far down, among the s bands, which pull its lower mark down to −9.6 eV, so that isn't given as a value.", "Within 1.5 eV of the Fermi level the density of states, per eV and atom and averaged over about 0.1 eV, is highest (0.47) at the lower end of that range. Within 1.5 eV of the Fermi level it is lowest (0.29) at −0.30 eV."]}, "run_times": {"this_property": ["Our DFT code, r²SCAN single point with density of states (4 atoms, 448 k-points, 2,925-point k-mesh for the density of states): 24 s on 4 vCPUs (Intel Xeon)."]}}